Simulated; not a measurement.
{"formula": "EuB3O6", "space_group": "C2/c", "property": "band gap", "method": {"name": "HSE06, without phonons or spin–orbit coupling", "program": "dft", "known_error": "We have no test on trivalent europium, whose empty 4f level may set the gap, and in our tests on three chalcogenides of divalent europium, whose gaps start from 4f levels, HSE06 was 1 to 1.5 eV narrower than the measured gap."}, "notes": ["HSE06's band edges were sought on its k-mesh, at points where the ground state's bands lie at or near their edges, and where its own levels pointed to a narrower gap. So a place that symmetry doesn't fix is usually taken from those bands, and is only rough.", "HSE06 with spin–orbit coupling isn't set up here for magnets.", "Spin–orbit coupling, which is left out, splits a partly filled f shell, and may change this gap markedly.", "Coordinates of k are in the reciprocal axes of the conventional cell.", "The remaining notes are on the crystal's structure and ground state.", "r²SCAN puts Eu's filled 4f levels too high, which narrows the gap of a compound of divalent Eu or closes it, and its volume can be 5% too small. It also binds trivalent Eu too weakly, by about 0.6 eV for each Eu atom beyond its usual error, in our test against measurement.", "r²SCAN can choose the wrong magnetic order, or give one to a crystal that really has none."], "caution": "The crystal's structure or ground state is in some doubt; see the notes after the results.", "structure": {"cell": {"a": 9.807, "b": 8.146, "c": 6.275, "beta": 126.86}, "sites": [["Eu", "4e", 0, 0.2147, 0.25], ["B", "4e", 0, 0.7717, 0.25], ["B", "8f", 0.2326, 0.4339, 0.0935], ["O", "8f", 0.1005, 0.323, 0.9946], ["O", "8f", 0.1027, 0.1219, 0.7062], ["O", "8f", 0.2146, 0.4102, 0.5159]], "relaxed_in": "r²SCAN", "starting_structure": "a measured one from the Crystallography Open Database"}, "values": {"band_gap_eV": 2.84, "gap_type": "direct", "valence_top_at": "near k = (0, 0.67, 0)", "conduction_bottom_at": "near k = (0, 0.67, 0)", "least_direct_gap_eV": 2.84, "band_gap_with_spin_orbit_eV": null}, "ground_state": {"method": "r²SCAN", "program": "dft", "energy_above_hull_meV_per_atom": 19, "band_gap_eV": 0.05, "magnetic_order": "ferromagnetic", "kind_of_order_is_decided_in_this_method": false}, "notes_on_the_results": {"notes": ["Both edges belong to the majority spin.", "The conduction bands are as low at a point near k = (0.7, 0, −0.66), to within 0.01 eV.", "The remaining notes are on the crystal's structure and ground state.", "Its Eu has a moment of about 6 μB, which marks it as trivalent, or nearly so. The real trivalent ion has no moment in its ground state, since its orbital moment, which is left out here, cancels its spin. r²SCAN also puts its one empty majority-spin 4f level at or just above the Fermi level, which closes any real gap or makes it far too narrow.", "The magnetic order is undecided, since the lowest states are too close to rank with confidence."]}, "run_times": {"this_property": ["HSE06 single point with band energies (20 atoms, 36 k-points, bands at 5 k-points, spin-polarised): 54 s on 16 vCPUs (AMD EPYC)."]}}